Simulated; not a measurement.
{"formula": "Ba6RhN2", "space_group": "C2/m", "property": "plasma frequency and Fermi velocity", "method": {"name": "r²SCAN+rVV10", "program": "The DFT code and BoltzTraP2 26.3.1", "known_error": "In our tests on 28 metals, its plasma frequencies missed the measured ones by 13% in the median and were mostly too high, most of all in the magnets Fe and FeSn, at 1.7 and 2.6 times the measured."}, "notes": ["BoltzTraP2 interpolated the bands from 514 irreducible k-points. The sums over the Fermi surface are at 300 K, without spin–orbit coupling. The plasma frequency is Drude's, unscreened. All electrons are taken to have one mean free path λ, which isn't calculated. Correlations that make electrons heavier are left out.", "These are the figures of the magnetic order that is given, and can change much with that order."], "caution": "The crystal's structure or ground state is in some doubt; see the notes after the results.", "values": {"plasma_frequency_eV": 1.61, "rms_fermi_velocity_1e5_m_per_s": 3.13, "resistivity_times_mean_free_path_1e-16_ohm_m2": 63.0, "lowest_plasma_frequency_eV": 1.13, "highest_plasma_frequency_eV": 2.08, "resistivity_times_mean_free_path_along_best_axis_1e-16_ohm_m2": 39.1, "resistivity_times_mean_free_path_along_worst_axis_1e-16_ohm_m2": 124, "spin_polarisation_of_current_percent": 13}, "structure": {"cell": {"a": 18.526, "b": 4.113, "c": 9.268, "beta": 108.8}, "sites": [["Ba", "4i", 0.167, 0, 0.1363], ["Ba", "4i", 0.1746, 0, 0.5447], ["Ba", "4i", 0.4854, 0, 0.7572], ["Rh", "2a", 0, 0, 0], ["N", "4i", 0.3273, 0, 0.655]], "relaxed_in": "r²SCAN+rVV10", "starting_structure": "a calculated one from the Alexandria database"}, "ground_state": {"method": "r²SCAN+rVV10", "program": "dft", "energy_above_hull_meV_per_atom": 18, "magnetic_order": "ferromagnetic", "kind_of_order_is_decided_in_this_method": false}, "notes_on_the_results": {"notes": ["The plasma frequency is 2.08 eV along b, 1.48 at 11° from a and 1.13 at 11° from the normal to the ab plane, with a root mean square of 1.61.", "The resistivity times λ is 39.1 × 10⁻¹⁶ Ω m² along b, 71.6 at 12° from a and 124 at 12° from the normal to the ab plane, with a harmonic mean of 63.0.", "The mean plasma frequency is 1.21 eV for the majority spin and 1.06 eV for the minority spin, which add in squares. In these sums the two spins have 0.23 and 0.15 states per eV and atom, with root-mean-square velocities of 3.04 and 3.26 × 10⁵ m/s. With one relaxation time, the current's spin polarisation is 13%, in favour of the majority spin.", "The remaining notes are on the crystal's structure and ground state.", "The magnetic order is undecided, since no order with opposed spins was tried. DFT often gives a metal weak moments that the real one lacks, so this one's may not be real."]}, "run_times": {"this_property": ["r²SCAN+rVV10 single point with band energies, 5 runs (9 atoms, 288 k-points, spin-polarised): from 32 s (bands at 69 k-points) to 73 s (bands at 514 k-points) on 16 vCPUs (AMD EPYC), summing to 4.1 min.", "BoltzTraP2, band interpolation and Boltzmann transport, 3 runs (9 atoms, 8 bands): from 2 s (69 irreducible k-points) to 4 s (514 irreducible k-points) on 4 vCPUs (AMD EPYC), summing to 9 s.", "Together these used 66 vCPU-minutes."]}}